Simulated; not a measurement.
{"series": "A molecule breaks one of a surface atom's bonds (the proton's relay: none; the surface: Ge(111), with one H on each top Ge atom; the site: 1; the bond: to *Ge (a back bond); the atom's end groups: F; the atom's bonds to the solid: 3)", "what_changes": "the etchant", "about": "These values are gathered from the members' own records, and the series may have further members that aren't given here. A pair of members is compared in the methods that have both. The methods disagree on it if two put it in opposite orders, each by more than any stated margin, and it's otherwise too close to tell if one is within that margin. Signs are counted likewise. A percentage is null where the mean size is within the margin. Agreement between methods doesn't show that they're right.", "quantities": [{"quantity": "the barrier from the lowest earlier minimum on the surface to the saddle, in eV", "methods_and_checks": [{"for": ["F₂"], "about": "Plane-wave PAW DFT on slabs in VASP 6.6.1, with no zero-point terms. A learned potential proposed the structures, r²SCAN+rVV10 converged them, and any other method is a single point on those. Where 17 saddles from the same search were set against experiments, mostly for small molecules on silicon and metals, r²SCAN+rVV10's energy from the gas was off by 0.38 eV on average (70% of their mean size), and too low in 16. Against seven measured activation energies of eliminations from silanes, halodisilanes and germanes in the gas, r²SCAN+rVV10 with zero-point terms was off by 0.18 eV on average (8%), and missed our mark on the changes between like reactions (0.28 eV off, or about 100% of their mean size). On those molecules ωB97M-V (7%) and CCSD(T) (5%) met our marks. The highest step of one atom's removal didn't predict the measured activation energies of eight whole etches of Si and SiO₂, and missed our mark. Three of those, all by halogens or their atoms, had a stage for which no path to a stable product was found, and the other five were off by 0.8 eV on average (about 80%). These checks, and any counts of repeated searches, are from calculations in our DFT code, another code. The quickest 26 of 28 steps that were searched afresh in both codes had the same sort of outcome, though in one a search found only a part of the path. Their r²SCAN+rVV10 barriers and other energies differed by a mean 0.018 eV (under 2%), and by at most 0.05 eV but for two reaction energies (0.13 and 0.28 eV), whose searches probably found different products. The other 2 weren't compared. RPBE has no dispersion term, so can put a state that dispersion binds, as it does a large adsorbed molecule, far too high. The methods' agreement is therefore also counted without it."}, {"for": ["HCl", "HF", "H₂O"], "about": "Plane-wave PAW DFT on slabs in VASP 6.6.1, with no zero-point terms. A learned potential proposed the structures, r²SCAN+rVV10 converged them, and any other method is a single point on those. Where 17 saddles from the same search were set against experiments, mostly for small molecules on silicon and metals, r²SCAN+rVV10's energy from the gas was off by 0.38 eV on average (70% of their mean size), and too low in 16. Against seven measured activation energies of eliminations from silanes, halodisilanes and germanes in the gas, r²SCAN+rVV10 with zero-point terms was off by 0.18 eV on average (8%), and missed our mark on the changes between like reactions (0.28 eV off, or about 100% of their mean size). On those molecules ωB97M-V (7%) and CCSD(T) (5%) met our marks. The highest step of one atom's removal didn't predict the measured activation energies of eight whole etches of Si and SiO₂, and missed our mark. Three of those, all by halogens or their atoms, had a stage for which no path to a stable product was found, and the other five were off by 0.8 eV on average (about 80%). These checks, and any counts of repeated searches, are from calculations in our DFT code, another code. The quickest 26 of 28 steps that were searched afresh in both codes had the same sort of outcome, though in one a search found only a part of the path. Their r²SCAN+rVV10 barriers and other energies differed by a mean 0.018 eV (under 2%), and by at most 0.05 eV but for two reaction energies (0.13 and 0.28 eV), whose searches probably found different products. The other 2 weren't compared. RPBE has no dispersion term, so can put a state that dispersion binds, as it does a large adsorbed molecule, far too high. The methods' agreement is therefore also counted without it. A value “on a cluster” is a hybrid's on the slab, corrected to the named method on a cluster that is cut from it, and so isn't independent of that hybrid's."}], "members": [{"member": "F₂", "note": "No path was found. A search for the etchant's first reaction there has a record of its own. In the surface after the step F74 lies 1.7 Å under Ge46, where it may not get directly from the gas."}, {"member": "HCl", "r²SCAN+rVV10": 1.8, "HSE06-D3(BJ)": 1.99, "rev-vdW-DF2": 1.73, "RPBE": 2.06, "ωB97M-V on a cluster": 2.2}, {"member": "HF", "r²SCAN+rVV10": 1.96, "HSE06-D3(BJ)": 2.17, "rev-vdW-DF2": 1.93, "RPBE": 2.12, "ωB97M-V on a cluster": 2.22}, {"member": "H₂O", "r²SCAN+rVV10": 1.89, "HSE06-D3(BJ)": 2.1, "rev-vdW-DF2": 1.91, "RPBE": 2.23, "ωB97M-V on a cluster": 2.16}], "agreement": {"margin": 0.03, "all methods but RPBE and ωB97M-V on a cluster": {"on_each_member's_sign": {"agree": 3, "disagree": 0}, "on_each_pair's_order": {"agree": 2, "disagree": 0, "too_close_to_tell": 1}}, "all methods": {"on_each_member's_sign": {"agree": 3, "disagree": 0}, "on_each_pair's_order": {"agree": 0, "disagree": 2, "too_close_to_tell": 1}}, "HSE06-D3(BJ) against r²SCAN+rVV10": {"on_each_member's_sign": {"agree": 3, "disagree": 0}, "on_each_pair's_order": {"agree": 3, "disagree": 0}, "mean_difference": 0.203, "mean_absolute_difference_as_percent_of_the_mean_size": 10.8, "mean_absolute_difference_in_changes_between_members_as_percent_of_their_mean_size": 12.5}, "rev-vdW-DF2 against r²SCAN+rVV10": {"on_each_member's_sign": {"agree": 3, "disagree": 0}, "on_each_pair's_order": {"agree": 2, "disagree": 0, "too_close_to_tell": 1}, "mean_difference": -0.0267, "mean_absolute_difference_as_percent_of_the_mean_size": 2.1, "mean_absolute_difference_in_changes_between_members_as_percent_of_their_mean_size": 56.3}, "RPBE against r²SCAN+rVV10": {"on_each_member's_sign": {"agree": 3, "disagree": 0}, "on_each_pair's_order": {"agree": 2, "disagree": 1}, "mean_difference": 0.253, "mean_absolute_difference_as_percent_of_the_mean_size": 13.5, "mean_absolute_difference_in_changes_between_members_as_percent_of_their_mean_size": 112.5}, "ωB97M-V on a cluster against r²SCAN+rVV10": {"on_each_member's_sign": {"agree": 3, "disagree": 0}, "on_each_pair's_order": {"agree": 1, "disagree": 1, "too_close_to_tell": 1}, "mean_difference": 0.31, "mean_absolute_difference_as_percent_of_the_mean_size": 16.5, "mean_absolute_difference_in_changes_between_members_as_percent_of_their_mean_size": 87.5}}}, {"quantity": "the largest rise on the whole way from the reactants to the products, any desorption included, in eV", "methods_and_checks": [{"for": ["F₂"], "about": "Plane-wave PAW DFT on slabs in VASP 6.6.1, with no zero-point terms. A learned potential proposed the structures, r²SCAN+rVV10 converged them, and any other method is a single point on those. Where 17 saddles from the same search were set against experiments, mostly for small molecules on silicon and metals, r²SCAN+rVV10's energy from the gas was off by 0.38 eV on average (70% of their mean size), and too low in 16. Against seven measured activation energies of eliminations from silanes, halodisilanes and germanes in the gas, r²SCAN+rVV10 with zero-point terms was off by 0.18 eV on average (8%), and missed our mark on the changes between like reactions (0.28 eV off, or about 100% of their mean size). On those molecules ωB97M-V (7%) and CCSD(T) (5%) met our marks. The highest step of one atom's removal didn't predict the measured activation energies of eight whole etches of Si and SiO₂, and missed our mark. Three of those, all by halogens or their atoms, had a stage for which no path to a stable product was found, and the other five were off by 0.8 eV on average (about 80%). These checks, and any counts of repeated searches, are from calculations in our DFT code, another code. The quickest 26 of 28 steps that were searched afresh in both codes had the same sort of outcome, though in one a search found only a part of the path. Their r²SCAN+rVV10 barriers and other energies differed by a mean 0.018 eV (under 2%), and by at most 0.05 eV but for two reaction energies (0.13 and 0.28 eV), whose searches probably found different products. The other 2 weren't compared. RPBE has no dispersion term, so can put a state that dispersion binds, as it does a large adsorbed molecule, far too high. The methods' agreement is therefore also counted without it."}, {"for": ["HCl", "HF", "H₂O"], "about": "Plane-wave PAW DFT on slabs in VASP 6.6.1, with no zero-point terms. A learned potential proposed the structures, r²SCAN+rVV10 converged them, and any other method is a single point on those. Where 17 saddles from the same search were set against experiments, mostly for small molecules on silicon and metals, r²SCAN+rVV10's energy from the gas was off by 0.38 eV on average (70% of their mean size), and too low in 16. Against seven measured activation energies of eliminations from silanes, halodisilanes and germanes in the gas, r²SCAN+rVV10 with zero-point terms was off by 0.18 eV on average (8%), and missed our mark on the changes between like reactions (0.28 eV off, or about 100% of their mean size). On those molecules ωB97M-V (7%) and CCSD(T) (5%) met our marks. The highest step of one atom's removal didn't predict the measured activation energies of eight whole etches of Si and SiO₂, and missed our mark. Three of those, all by halogens or their atoms, had a stage for which no path to a stable product was found, and the other five were off by 0.8 eV on average (about 80%). These checks, and any counts of repeated searches, are from calculations in our DFT code, another code. The quickest 26 of 28 steps that were searched afresh in both codes had the same sort of outcome, though in one a search found only a part of the path. Their r²SCAN+rVV10 barriers and other energies differed by a mean 0.018 eV (under 2%), and by at most 0.05 eV but for two reaction energies (0.13 and 0.28 eV), whose searches probably found different products. The other 2 weren't compared. RPBE has no dispersion term, so can put a state that dispersion binds, as it does a large adsorbed molecule, far too high. The methods' agreement is therefore also counted without it. A value “on a cluster” is a hybrid's on the slab, corrected to the named method on a cluster that is cut from it, and so isn't independent of that hybrid's."}], "members": [{"member": "F₂", "note": "No path was found. A search for the etchant's first reaction there has a record of its own. In the surface after the step F74 lies 1.7 Å under Ge46, where it may not get directly from the gas."}, {"member": "HCl", "r²SCAN+rVV10": 1.8, "HSE06-D3(BJ)": 1.99, "rev-vdW-DF2": 1.73, "RPBE": 2.06, "ωB97M-V on a cluster": 2.2}, {"member": "HF", "r²SCAN+rVV10": 1.96, "HSE06-D3(BJ)": 2.17, "rev-vdW-DF2": 1.93, "RPBE": 2.12, "ωB97M-V on a cluster": 2.22}, {"member": "H₂O", "r²SCAN+rVV10": 1.89, "HSE06-D3(BJ)": 2.1, "rev-vdW-DF2": 1.91, "RPBE": 2.23, "ωB97M-V on a cluster": 2.16}], "agreement": {"margin": 0.03, "all methods but RPBE and ωB97M-V on a cluster": {"on_each_member's_sign": {"agree": 3, "disagree": 0}, "on_each_pair's_order": {"agree": 2, "disagree": 0, "too_close_to_tell": 1}}, "all methods": {"on_each_member's_sign": {"agree": 3, "disagree": 0}, "on_each_pair's_order": {"agree": 0, "disagree": 2, "too_close_to_tell": 1}}, "HSE06-D3(BJ) against r²SCAN+rVV10": {"on_each_member's_sign": {"agree": 3, "disagree": 0}, "on_each_pair's_order": {"agree": 3, "disagree": 0}, "mean_difference": 0.203, "mean_absolute_difference_as_percent_of_the_mean_size": 10.8, "mean_absolute_difference_in_changes_between_members_as_percent_of_their_mean_size": 12.5}, "rev-vdW-DF2 against r²SCAN+rVV10": {"on_each_member's_sign": {"agree": 3, "disagree": 0}, "on_each_pair's_order": {"agree": 2, "disagree": 0, "too_close_to_tell": 1}, "mean_difference": -0.0267, "mean_absolute_difference_as_percent_of_the_mean_size": 2.1, "mean_absolute_difference_in_changes_between_members_as_percent_of_their_mean_size": 56.3}, "RPBE against r²SCAN+rVV10": {"on_each_member's_sign": {"agree": 3, "disagree": 0}, "on_each_pair's_order": {"agree": 2, "disagree": 1}, "mean_difference": 0.253, "mean_absolute_difference_as_percent_of_the_mean_size": 13.5, "mean_absolute_difference_in_changes_between_members_as_percent_of_their_mean_size": 112.5}, "ωB97M-V on a cluster against r²SCAN+rVV10": {"on_each_member's_sign": {"agree": 3, "disagree": 0}, "on_each_pair's_order": {"agree": 1, "disagree": 1, "too_close_to_tell": 1}, "mean_difference": 0.31, "mean_absolute_difference_as_percent_of_the_mean_size": 16.5, "mean_absolute_difference_in_changes_between_members_as_percent_of_their_mean_size": 87.5}}}, {"quantity": "the saddle's energy from the gas, in eV", "methods_and_checks": [{"for": ["F₂"], "about": "Plane-wave PAW DFT on slabs in VASP 6.6.1, with no zero-point terms. A learned potential proposed the structures, r²SCAN+rVV10 converged them, and any other method is a single point on those. Where 17 saddles from the same search were set against experiments, mostly for small molecules on silicon and metals, r²SCAN+rVV10's energy from the gas was off by 0.38 eV on average (70% of their mean size), and too low in 16. Against seven measured activation energies of eliminations from silanes, halodisilanes and germanes in the gas, r²SCAN+rVV10 with zero-point terms was off by 0.18 eV on average (8%), and missed our mark on the changes between like reactions (0.28 eV off, or about 100% of their mean size). On those molecules ωB97M-V (7%) and CCSD(T) (5%) met our marks. The highest step of one atom's removal didn't predict the measured activation energies of eight whole etches of Si and SiO₂, and missed our mark. Three of those, all by halogens or their atoms, had a stage for which no path to a stable product was found, and the other five were off by 0.8 eV on average (about 80%). These checks, and any counts of repeated searches, are from calculations in our DFT code, another code. The quickest 26 of 28 steps that were searched afresh in both codes had the same sort of outcome, though in one a search found only a part of the path. Their r²SCAN+rVV10 barriers and other energies differed by a mean 0.018 eV (under 2%), and by at most 0.05 eV but for two reaction energies (0.13 and 0.28 eV), whose searches probably found different products. The other 2 weren't compared. RPBE has no dispersion term, so can put a state that dispersion binds, as it does a large adsorbed molecule, far too high. The methods' agreement is therefore also counted without it."}, {"for": ["HCl", "HF", "H₂O"], "about": "Plane-wave PAW DFT on slabs in VASP 6.6.1, with no zero-point terms. A learned potential proposed the structures, r²SCAN+rVV10 converged them, and any other method is a single point on those. Where 17 saddles from the same search were set against experiments, mostly for small molecules on silicon and metals, r²SCAN+rVV10's energy from the gas was off by 0.38 eV on average (70% of their mean size), and too low in 16. Against seven measured activation energies of eliminations from silanes, halodisilanes and germanes in the gas, r²SCAN+rVV10 with zero-point terms was off by 0.18 eV on average (8%), and missed our mark on the changes between like reactions (0.28 eV off, or about 100% of their mean size). On those molecules ωB97M-V (7%) and CCSD(T) (5%) met our marks. The highest step of one atom's removal didn't predict the measured activation energies of eight whole etches of Si and SiO₂, and missed our mark. Three of those, all by halogens or their atoms, had a stage for which no path to a stable product was found, and the other five were off by 0.8 eV on average (about 80%). These checks, and any counts of repeated searches, are from calculations in our DFT code, another code. The quickest 26 of 28 steps that were searched afresh in both codes had the same sort of outcome, though in one a search found only a part of the path. Their r²SCAN+rVV10 barriers and other energies differed by a mean 0.018 eV (under 2%), and by at most 0.05 eV but for two reaction energies (0.13 and 0.28 eV), whose searches probably found different products. The other 2 weren't compared. RPBE has no dispersion term, so can put a state that dispersion binds, as it does a large adsorbed molecule, far too high. The methods' agreement is therefore also counted without it. A value “on a cluster” is a hybrid's on the slab, corrected to the named method on a cluster that is cut from it, and so isn't independent of that hybrid's."}], "members": [{"member": "F₂", "note": "No path was found. A search for the etchant's first reaction there has a record of its own. In the surface after the step F74 lies 1.7 Å under Ge46, where it may not get directly from the gas."}, {"member": "HCl", "r²SCAN+rVV10": 1.47, "HSE06-D3(BJ)": 1.64, "rev-vdW-DF2": 1.42, "RPBE": 1.99, "ωB97M-V on a cluster": 1.89}, {"member": "HF", "r²SCAN+rVV10": 1.49, "HSE06-D3(BJ)": 1.77, "rev-vdW-DF2": 1.5, "RPBE": 1.94, "ωB97M-V on a cluster": 1.81}, {"member": "H₂O", "r²SCAN+rVV10": 1.58, "HSE06-D3(BJ)": 1.8, "rev-vdW-DF2": 1.62, "RPBE": 2.18, "ωB97M-V on a cluster": 1.85}], "agreement": {"margin": 0.03, "all methods but RPBE and ωB97M-V on a cluster": {"on_each_member's_sign": {"agree": 3, "disagree": 0}, "on_each_pair's_order": {"agree": 1, "disagree": 0, "too_close_to_tell": 2}}, "all methods": {"on_each_member's_sign": {"agree": 3, "disagree": 0}, "on_each_pair's_order": {"agree": 0, "disagree": 2, "too_close_to_tell": 1}}, "HSE06-D3(BJ) against r²SCAN+rVV10": {"on_each_member's_sign": {"agree": 3, "disagree": 0}, "on_each_pair's_order": {"agree": 1, "disagree": 0, "too_close_to_tell": 2}, "mean_difference": 0.223, "mean_absolute_difference_as_percent_of_the_mean_size": 14.8, "mean_absolute_difference_in_changes_between_members_as_percent_of_their_mean_size": 100.0}, "rev-vdW-DF2 against r²SCAN+rVV10": {"on_each_member's_sign": {"agree": 3, "disagree": 0}, "on_each_pair's_order": {"agree": 2, "disagree": 0, "too_close_to_tell": 1}, "mean_difference": 0.0, "mean_absolute_difference_as_percent_of_the_mean_size": 2.2, "mean_absolute_difference_in_changes_between_members_as_percent_of_their_mean_size": 81.8}, "RPBE against r²SCAN+rVV10": {"on_each_member's_sign": {"agree": 3, "disagree": 0}, "on_each_pair's_order": {"agree": 2, "disagree": 0, "too_close_to_tell": 1}, "mean_difference": 0.523, "mean_absolute_difference_as_percent_of_the_mean_size": 34.6, "mean_absolute_difference_in_changes_between_members_as_percent_of_their_mean_size": 136.4}, "ωB97M-V on a cluster against r²SCAN+rVV10": {"on_each_member's_sign": {"agree": 3, "disagree": 0}, "on_each_pair's_order": {"agree": 1, "disagree": 1, "too_close_to_tell": 1}, "mean_difference": 0.337, "mean_absolute_difference_as_percent_of_the_mean_size": 22.2, "mean_absolute_difference_in_changes_between_members_as_percent_of_their_mean_size": 136.4}}}, {"quantity": "the reaction energy, in eV", "methods_and_checks": [{"for": ["F₂"], "about": "Plane-wave PAW DFT on slabs in VASP 6.6.1, with no zero-point terms. A learned potential proposed the structures, r²SCAN+rVV10 converged them, and any other method is a single point on those. Where 17 saddles from the same search were set against experiments, mostly for small molecules on silicon and metals, r²SCAN+rVV10's energy from the gas was off by 0.38 eV on average (70% of their mean size), and too low in 16. Against seven measured activation energies of eliminations from silanes, halodisilanes and germanes in the gas, r²SCAN+rVV10 with zero-point terms was off by 0.18 eV on average (8%), and missed our mark on the changes between like reactions (0.28 eV off, or about 100% of their mean size). On those molecules ωB97M-V (7%) and CCSD(T) (5%) met our marks. The highest step of one atom's removal didn't predict the measured activation energies of eight whole etches of Si and SiO₂, and missed our mark. Three of those, all by halogens or their atoms, had a stage for which no path to a stable product was found, and the other five were off by 0.8 eV on average (about 80%). These checks, and any counts of repeated searches, are from calculations in our DFT code, another code. The quickest 26 of 28 steps that were searched afresh in both codes had the same sort of outcome, though in one a search found only a part of the path. Their r²SCAN+rVV10 barriers and other energies differed by a mean 0.018 eV (under 2%), and by at most 0.05 eV but for two reaction energies (0.13 and 0.28 eV), whose searches probably found different products. The other 2 weren't compared. RPBE has no dispersion term, so can put a state that dispersion binds, as it does a large adsorbed molecule, far too high. The methods' agreement is therefore also counted without it."}, {"for": ["HCl", "HF", "H₂O"], "about": "Plane-wave PAW DFT on slabs in VASP 6.6.1, with no zero-point terms. A learned potential proposed the structures, r²SCAN+rVV10 converged them, and any other method is a single point on those. Where 17 saddles from the same search were set against experiments, mostly for small molecules on silicon and metals, r²SCAN+rVV10's energy from the gas was off by 0.38 eV on average (70% of their mean size), and too low in 16. Against seven measured activation energies of eliminations from silanes, halodisilanes and germanes in the gas, r²SCAN+rVV10 with zero-point terms was off by 0.18 eV on average (8%), and missed our mark on the changes between like reactions (0.28 eV off, or about 100% of their mean size). On those molecules ωB97M-V (7%) and CCSD(T) (5%) met our marks. The highest step of one atom's removal didn't predict the measured activation energies of eight whole etches of Si and SiO₂, and missed our mark. Three of those, all by halogens or their atoms, had a stage for which no path to a stable product was found, and the other five were off by 0.8 eV on average (about 80%). These checks, and any counts of repeated searches, are from calculations in our DFT code, another code. The quickest 26 of 28 steps that were searched afresh in both codes had the same sort of outcome, though in one a search found only a part of the path. Their r²SCAN+rVV10 barriers and other energies differed by a mean 0.018 eV (under 2%), and by at most 0.05 eV but for two reaction energies (0.13 and 0.28 eV), whose searches probably found different products. The other 2 weren't compared. RPBE has no dispersion term, so can put a state that dispersion binds, as it does a large adsorbed molecule, far too high. The methods' agreement is therefore also counted without it. A value “on a cluster” is a hybrid's on the slab, corrected to the named method on a cluster that is cut from it, and so isn't independent of that hybrid's."}], "members": [{"member": "F₂", "note": "Its own record lists a doubt. A search for the etchant's first reaction there has a record of its own. In the surface after the step F74 lies 1.7 Å under Ge46, where it may not get directly from the gas.", "r²SCAN+rVV10": -5.72, "HSE06-D3(BJ)": -5.4, "rev-vdW-DF2": -5.4, "RPBE": -4.69}, {"member": "HCl", "r²SCAN+rVV10": 0.12, "HSE06-D3(BJ)": 0.2, "rev-vdW-DF2": 0.2, "RPBE": 0.78, "ωB97M-V on a cluster": 0.17}, {"member": "HF", "r²SCAN+rVV10": 0.24, "HSE06-D3(BJ)": 0.46, "rev-vdW-DF2": 0.34, "RPBE": 0.73, "ωB97M-V on a cluster": 0.34}, {"member": "H₂O", "r²SCAN+rVV10": 0.5, "HSE06-D3(BJ)": 0.69, "rev-vdW-DF2": 0.6, "RPBE": 1.09, "ωB97M-V on a cluster": 0.59}], "agreement": {"margin": 0.03, "all methods but RPBE and ωB97M-V on a cluster": {"on_each_member's_sign": {"agree": 4, "disagree": 0}, "on_each_pair's_order": {"agree": 6, "disagree": 0}}, "all methods": {"on_each_member's_sign": {"agree": 4, "disagree": 0}, "on_each_pair's_order": {"agree": 5, "disagree": 1}}, "HSE06-D3(BJ) against r²SCAN+rVV10": {"on_each_member's_sign": {"agree": 4, "disagree": 0}, "on_each_pair's_order": {"agree": 6, "disagree": 0}, "mean_difference": 0.202, "mean_absolute_difference_as_percent_of_the_mean_size": 12.3, "mean_absolute_difference_in_changes_between_members_as_percent_of_their_mean_size": 4.0}, "rev-vdW-DF2 against r²SCAN+rVV10": {"on_each_member's_sign": {"agree": 4, "disagree": 0}, "on_each_pair's_order": {"agree": 6, "disagree": 0}, "mean_difference": 0.15, "mean_absolute_difference_as_percent_of_the_mean_size": 9.1, "mean_absolute_difference_in_changes_between_members_as_percent_of_their_mean_size": 3.8}, "RPBE against r²SCAN+rVV10": {"on_each_member's_sign": {"agree": 4, "disagree": 0}, "on_each_pair's_order": {"agree": 5, "disagree": 1}, "mean_difference": 0.692, "mean_absolute_difference_as_percent_of_the_mean_size": 42.1, "mean_absolute_difference_in_changes_between_members_as_percent_of_their_mean_size": 9.0}, "ωB97M-V on a cluster against r²SCAN+rVV10": {"on_each_member's_sign": {"agree": 3, "disagree": 0}, "on_each_pair's_order": {"agree": 3, "disagree": 0}, "mean_difference": 0.08, "mean_absolute_difference_as_percent_of_the_mean_size": 27.9, "mean_absolute_difference_in_changes_between_members_as_percent_of_their_mean_size": 13.2}}}, {"quantity": "the adsorption energy, in eV", "methods_and_checks": ["Plane-wave PAW DFT on slabs in VASP 6.6.1, with no zero-point terms. A learned potential proposed the structures, r²SCAN+rVV10 converged them, and any other method is a single point on those. Where 17 saddles from the same search were set against experiments, mostly for small molecules on silicon and metals, r²SCAN+rVV10's energy from the gas was off by 0.38 eV on average (70% of their mean size), and too low in 16. Against seven measured activation energies of eliminations from silanes, halodisilanes and germanes in the gas, r²SCAN+rVV10 with zero-point terms was off by 0.18 eV on average (8%), and missed our mark on the changes between like reactions (0.28 eV off, or about 100% of their mean size). On those molecules ωB97M-V (7%) and CCSD(T) (5%) met our marks. The highest step of one atom's removal didn't predict the measured activation energies of eight whole etches of Si and SiO₂, and missed our mark. Three of those, all by halogens or their atoms, had a stage for which no path to a stable product was found, and the other five were off by 0.8 eV on average (about 80%). These checks, and any counts of repeated searches, are from calculations in our DFT code, another code. The quickest 26 of 28 steps that were searched afresh in both codes had the same sort of outcome, though in one a search found only a part of the path. Their r²SCAN+rVV10 barriers and other energies differed by a mean 0.018 eV (under 2%), and by at most 0.05 eV but for two reaction energies (0.13 and 0.28 eV), whose searches probably found different products. The other 2 weren't compared. RPBE has no dispersion term, so can put a state that dispersion binds, as it does a large adsorbed molecule, far too high. The methods' agreement is therefore also counted without it. A value “on a cluster” is a hybrid's on the slab, corrected to the named method on a cluster that is cut from it, and so isn't independent of that hybrid's."], "members": [{"member": "HCl", "r²SCAN+rVV10": -0.32, "HSE06-D3(BJ)": -0.35, "rev-vdW-DF2": -0.31, "RPBE": -0.07, "ωB97M-V on a cluster": -0.31}, {"member": "HF", "r²SCAN+rVV10": -0.47, "HSE06-D3(BJ)": -0.41, "rev-vdW-DF2": -0.44, "RPBE": -0.18, "ωB97M-V on a cluster": -0.4}, {"member": "H₂O", "r²SCAN+rVV10": -0.31, "HSE06-D3(BJ)": -0.3, "rev-vdW-DF2": -0.28, "RPBE": -0.06, "ωB97M-V on a cluster": -0.3}], "agreement": {"margin": 0.03, "all methods but RPBE and ωB97M-V on a cluster": {"on_each_member's_sign": {"agree": 3, "disagree": 0}, "on_each_pair's_order": {"agree": 2, "disagree": 0, "too_close_to_tell": 1}}, "all methods": {"on_each_member's_sign": {"agree": 3, "disagree": 0}, "on_each_pair's_order": {"agree": 2, "disagree": 0, "too_close_to_tell": 1}}, "HSE06-D3(BJ) against r²SCAN+rVV10": {"on_each_member's_sign": {"agree": 3, "disagree": 0}, "on_each_pair's_order": {"agree": 2, "disagree": 0, "too_close_to_tell": 1}, "mean_difference": 0.0133, "mean_absolute_difference_as_percent_of_the_mean_size": 9.1, "mean_absolute_difference_in_changes_between_members_as_percent_of_their_mean_size": 56.2}, "rev-vdW-DF2 against r²SCAN+rVV10": {"on_each_member's_sign": {"agree": 3, "disagree": 0}, "on_each_pair's_order": {"agree": 2, "disagree": 0, "too_close_to_tell": 1}, "mean_difference": 0.0233, "mean_absolute_difference_as_percent_of_the_mean_size": 6.4, "mean_absolute_difference_in_changes_between_members_as_percent_of_their_mean_size": 12.5}, "RPBE against r²SCAN+rVV10": {"on_each_member's_sign": {"agree": 3, "disagree": 0}, "on_each_pair's_order": {"agree": 2, "disagree": 0, "too_close_to_tell": 1}, "mean_difference": 0.263, "mean_absolute_difference_as_percent_of_the_mean_size": 71.8, "mean_absolute_difference_in_changes_between_members_as_percent_of_their_mean_size": 25.0}, "ωB97M-V on a cluster against r²SCAN+rVV10": {"on_each_member's_sign": {"agree": 3, "disagree": 0}, "on_each_pair's_order": {"agree": 2, "disagree": 0, "too_close_to_tell": 1}, "mean_difference": 0.03, "mean_absolute_difference_as_percent_of_the_mean_size": 8.2, "mean_absolute_difference_in_changes_between_members_as_percent_of_their_mean_size": 37.5}}}]}